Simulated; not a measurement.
{"formula": "NdNi4Cd", "space_group": "F-43m", "property": "magnetic ground state among collinear orders", "method": {"name": "r²SCAN", "program": "our DFT code", "known_error": "On metals of V to Ni other than oxides and halides in our tests, it told rightly whether a magnet has a net moment or is an antiferromagnet in 82 of 96, made strong magnets' net moments 14% too large on average, and gave moments to 13 of 22 that have no magnetic order. Its competing phases and elements may have used one too. Put on one zero, their energies agreed within 0.13 meV per atom in nine of ten, but about one magnetic run in fifty ended in another state."}, "notes": ["The moments are spins alone, and a site's is that within a sphere whose radius is about 0.4 of its atom's shortest bond.", "Moments that are too large can reverse the polarisation's sign, as they do in iron.", "Nd is calculated as trivalent, with its 4f electrons held in the core, so their moment and levels are left out. Its PAW file is pslibrary's, regenerated with an added f projector that was set by agreement with VASP.", "In our tests r²SCAN made most magnetic metals' net moments too large, a few by over half. A weak moment can be several times too large, and even a large one may not be real."], "caution": "Some of these results are doubtful; see the notes after them.", "structure": {"cell": {"a": 7.064}, "sites": [["Nd", "4a", 0, 0, 0], ["Ni", "16e", 0.6233, 0.6233, 0.6233], ["Cd", "4c", 0.25, 0.25, 0.25]], "relaxed_in": "r²SCAN", "starting_structure": "a calculated one from the Materials Project"}, "values": {"magnetic_order_without_4f_moments": "ferromagnetic", "kind_of_order_is_decided_in_this_method": true, "net_moment_without_4f_moments_μB_per_formula_unit": 0.73, "magnetisation_without_4f_moments_T": 0.096, "site_moments_without_4f_moments_μB": {"Nd": -0.05, "Ni": 0.24}, "spin_polarisation_at_fermi_level_percent_without_4f_moments": -45, "list_of_orders": [{"order": "parallel spins", "energy_meV_per_magnetic_atom": 0}, {"order": "no moments", "energy_meV_per_magnetic_atom": 10.9}]}, "ground_state": {"method": "r²SCAN", "program": "our DFT code", "energy_above_hull_meV_per_atom": 0}, "notes_on_the_results": {"notes": ["By their coarse meshes of k-points, the list's energies can be several meV off.", "The polarisation is averaged over about 0.1 eV, and is negative since it favours the minority spin.", "DFT often gives a metal weak moments, outside its 4f shells, that the real one lacks, so this one's may not be real.", "This is the lowest state found from seven collinear starts. The list's distances and energies, per Ni, are from rougher runs with fewer k-points, on the structure relaxed from parallel spins. With the full k-points, and relaxed only where that promised a gain, the best other state lies 4.1 meV per Ni higher."]}}